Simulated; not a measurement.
{"material": "amorphous SiO₂/largely crystalline HfO₂ with an oxide layer of 75% P and 25% Ta", "family": "dipole layers between amorphous silica and largely crystalline hafnia", "design": {"dopant": "Ta", "codopant": "P", "share": 75}, "added_cations_1e14_per_cm2": {"P": 5.44, "Ta": 1.81}, "method": "Learned potentials made this structure. NEP89 quenched the two films, and PET-MAD relaxed them, and then, with every mass set to 25 u, melted the middle of the stack at 5000 K, held it at 3200 K for 4.5 ps, cooled it to 1400 K in 9 ps and then to 100 K, and relaxed it. r²SCAN at 500 eV (PAW, Γ point, dipole correction) then relaxed it for up to 12 steps, towards 0.12 eV/Å. Atoms tagged 0 stayed where the potentials put them, and those tagged 2 moved as one body. The undoped stacks' and crystalline oxides' values were calculated beforehand in the DFT code, with the same PAW files. A threshold shift is the vacuum step of a blank, which is the same stack with a layer of HfO₂, less this stack's. In trials with P alone, no chain of bonds joined the silica to the hafnia in 3 of 16 cells. The shift of such a cell is that of two separate faces with the oxide between them, and not of a bonded gate stack.", "check_against_measurements": "This method missed its check: for six elements, differences between mean shifts were 0.32 V off, where 0.25 was allowed and predicting no change gives 0.44. That supports a large change's direction, and not its size. The other quantities are unchecked.", "limits": "There is no silicon channel, gate metal or fixed charge, and the layer was put at the interface by hand. The potentials have no explicit long-range electrostatics. PET-MAD's energies favour large dipoles more than r²SCAN's do, so it probably exaggerates differences between layers. The slab's free faces can set its gap. The melt's height is fixed by an assumed volume for each oxide, which the added thickness mostly repeats.", "note": "This is one small glass. Its step scatters from glass to glass by 0.6 to 1.2 V, depending on the layer, so only the mean of many is a prediction. A state's shares are as the DFT code divides it among the atoms, and another division would give other shares.", "zero_of_the_shifts": "The blank only adds HfO₂ to HfO₂, which should shift nothing, yet its vacuum step lies 0.26 ± 0.05 V from that of the stack with no layer, for an unknown cause. So the zero of these shifts is unsure by about that much, and those from the blank were mostly more negative than the measured ones.", "r2SCAN": {"vacuum_step_hafnia_less_silica_eV": -1.003, "slab_gap_eV": 4.054, "highest_filled_state_shares": {"O": 0.95, "Si": 0.0, "Hf": 0.05, "P": 0.0, "Ta": 0.0}, "lowest_empty_state_shares": {"O": 0.36, "Si": 0.0, "Hf": 0.23, "P": 0.01, "Ta": 0.4}, "threshold_shift_V": -0.49, "largest_force_left_eV_per_angstrom": 0.106, "dopants": {"P": {"effective_coordination_number": 3.9, "oxygen_bond_angstrom": 1.54, "share_of_its_oxygens_on_Si": 0.09, "share_of_its_oxygens_on_Hf": 0.7}, "Ta": {"effective_coordination_number": 4.09, "oxygen_bond_angstrom": 1.869, "share_of_its_oxygens_on_Si": 0.11, "share_of_its_oxygens_on_Hf": 0.56}}, "Si_O_Si_bridges": 46, "oxygens_on_one_Si": 4, "O_O_bonds": 0}, "HSE06_on_that_structure": {"vacuum_step_hafnia_less_silica_eV": -1.089, "slab_gap_eV": 5.15}, "structure_from_the_learned_potentials": {"cell_angstrom": [10.5, 10.5, 30.0], "elements": "O Si Si O O Si Si O O Si O O Si O O O O O Si O O O O O O O O O Si O O Si O O O Si Si O O O Si O O O Si O O Si O O Si Si Si O Si O O O O Si O O Si Si Si O Si Si O O O O Hf Hf O Hf Hf O O O Hf Hf O O O O O O O O O O Hf O O O Hf Hf Hf O O O O O O Hf O Hf O O O O O O O O O Hf Hf Hf O O O Hf O O O Hf O O Hf Hf Hf O O Hf O O Hf O O Hf O Hf P O P O P O O O O O O O O O O O O O P Ta P Ta O P O O O O", "tags": "1000101111101001001100001010101011101111000010000101110001101010001001101211121122121222121222211212211122211212112222212111111212112122221111221111111111111111111111111111", "positions_angstrom": [[10.452, 0.259, 9.689], [2.773, 7.508, 5.981], [5.548, 6.995, 6.785], [3.584, 1.217, 7.726], [4.343, 10.12, 9.846], [3.217, 6.475, 8.491], [0.094, 4.27, 10.107], [4.805, 2.592, 16.127], [0.407, 2.815, 9.469], [4.502, 9.951, 11.469], [8.186, 2.538, 9.092], [2.497, 7.604, 7.581], [2.48, 1.685, 12.506], [8.548, 8.969, 5.823], [0.393, 4.509, 6.56], [0.998, 1.649, 11.821], [6.854, 7.806, 7.297], [10.115, 5.268, 8.923], [3.898, 1.06, 9.26], [4.483, 8.355, 11.791], [9.142, 8.653, 8.394], [6.147, 5.694, 6.024], [2.276, 0.732, 5.594], [8.913, 0.657, 7.36], [1.446, 4.728, 10.897], [10.33, 0.14, 5.216], [4.027, 4.466, 10.012], [8.212, 4.478, 7.267], [0.892, 1.464, 10.2], [4.796, 1.503, 5.444], [9.252, 4.074, 11.025], [2.027, 4.667, 6.514], [3.038, 6.964, 9.994], [3.211, 3.078, 12.064], [2.448, 1.324, 9.872], [0.05, 9.358, 8.814], [5.339, 3.698, 9.465], [3.362, 0.343, 12.217], [5.918, 0.064, 11.896], [2.016, 7.894, 12.177], [6.69, 4.342, 6.724], [7.545, 0.778, 5.1], [4.416, 7.71, 5.829], [2.776, 3.269, 6.104], [7.37, 0.413, 11.307], [5.593, 3.934, 7.866], [2.401, 5.958, 5.546], [9.656, 5.201, 7.375], [9.346, 6.672, 6.764], [7.732, 1.968, 11.593], [8.824, 0.057, 5.828], [3.022, 4.482, 11.302], [0.519, 8.177, 11.665], [0.534, 8.345, 10.035], [1.202, 10.078, 5.921], [2.55, 5.073, 8.002], [4.798, 6.534, 8.145], [10.112, 7.039, 12.405], [5.03, 2.122, 9.719], [6.364, 1.635, 5.857], [6.624, 4.108, 10.378], [6.475, 1.238, 7.439], [7.966, 3.2, 10.571], [3.366, 1.736, 6.211], [7.773, 1.135, 8.422], [0.888, 9.844, 7.512], [3.329, 7.24, 11.554], [8.456, 7.984, 7.089], [6.737, 3.186, 5.612], [3.54, 5.753, 12.193], [7.464, 0.151, 9.692], [1.851, 8.677, 5.328], [4.428, 0.553, 20.86], [4.536, 2.217, 24.474], [0.209, 9.601, 12.432], [7.912, 2.358, 20.783], [0.871, 8.598, 20.735], [2.785, 1.068, 24.898], [8.177, 0.566, 19.84], [1.144, 4.245, 18.84], [2.783, 10.134, 23.371], [6.288, 10.133, 23.369], [7.464, 5.884, 19.292], [4.535, 3.47, 22.893], [5.869, 2.153, 20.976], [6.288, 8.76, 24.839], [9.786, 8.759, 24.851], [8.046, 8.722, 22.888], [6.147, 8.989, 15.706], [2.783, 6.321, 24.9], [4.855, 3.591, 18.714], [4.536, 0.745, 23.084], [9.783, 4.879, 23.375], [8.035, 5.998, 23.08], [6.286, 1.068, 24.898], [2.861, 8.141, 19.564], [9.587, 5.824, 19.576], [4.535, 7.467, 24.471], [2.821, 6.242, 19.226], [1.027, 8.721, 22.888], [8.038, 3.472, 22.891], [9.812, 9.829, 21.323], [6.275, 4.877, 21.215], [4.168, 0.546, 18.984], [1.034, 0.748, 23.082], [2.782, 4.881, 23.378], [4.534, 5.995, 23.085], [1.231, 3.195, 20.792], [7.688, 3.134, 19.058], [6.287, 3.509, 24.846], [2.682, 10.038, 21.261], [8.038, 0.748, 23.079], [2.807, 6.321, 17.14], [9.944, 4.645, 21.137], [1.034, 3.47, 22.895], [2.781, 8.76, 24.839], [6.285, 6.32, 24.898], [8.038, 2.215, 24.473], [6.285, 4.882, 23.375], [4.554, 3.7, 20.646], [4.536, 8.72, 22.888], [6.176, 10.063, 21.304], [0.971, 6.654, 19.883], [7.887, 9.09, 20.697], [1.532, 1.901, 18.99], [8.335, 9.903, 12.14], [6.63, 1.038, 17.343], [8.037, 7.467, 24.471], [2.257, 0.585, 16.858], [9.781, 3.507, 24.849], [9.971, 0.836, 18.866], [9.933, 6.954, 14.395], [1.032, 7.468, 24.472], [2.774, 4.84, 20.954], [9.782, 6.316, 24.9], [9.786, 10.129, 23.373], [9.785, 1.064, 24.9], [1.033, 5.996, 23.084], [2.719, 9.866, 18.385], [4.388, 9.098, 17.375], [9.507, 5.394, 17.584], [6.318, 3.06, 17.528], [2.785, 3.51, 24.85], [1.034, 2.214, 24.477], [8.632, 5.423, 16.312], [7.395, 4.52, 16.5], [1.135, 2.968, 17.905], [1.362, 6.939, 15.101], [9.438, 10.027, 13.282], [3.697, 7.939, 15.322], [1.777, 8.576, 16.915], [9.206, 8.832, 14.26], [8.379, 6.912, 15.93], [9.085, 10.248, 17.318], [10.24, 2.462, 17.523], [2.383, 1.825, 14.116], [4.189, 10.454, 15.207], [7.09, 8.91, 18.739], [0.771, 9.843, 19.146], [10.031, 2.104, 20.572], [9.504, 0.826, 13.935], [2.114, 3.158, 16.756], [4.618, 9.154, 15.885], [7.299, 9.843, 17.208], [6.325, 6.163, 20.257], [3.222, 1.7, 15.781], [9.346, 7.684, 20.237], [2.363, 7.428, 16.159], [4.894, 6.077, 19.654], [6.569, 7.416, 21.037], [9.495, 5.038, 15.067], [3.11, 2.293, 21.004]]}, "structure_after_r2SCAN": {"cell_angstrom": [10.5, 10.5, 30.0], "elements": "O Si Si O O Si Si O O Si O O Si O O O O O Si O O O O O O O O O Si O O Si O O O Si Si O O O Si O O O Si O O Si O O Si Si Si O Si O O O O Si O O Si Si Si O Si Si O O O O Hf Hf O Hf Hf O O O Hf Hf O O O O O O O O O O Hf O O O Hf Hf Hf O O O O O O Hf O Hf O O O O O O O O O Hf Hf Hf O O O Hf O O O Hf O O Hf Hf Hf O O Hf O O Hf O O Hf O Hf P O P O P O O O O O O O O O O O O O P Ta P Ta O P O O O O", "tags": "1000101111101001001100001010101011101111000010000101110001101010001001101211121122121222121222211212211122211212112222212111111212112122221111221111111111111111111111111111", "positions_angstrom": [[10.418, 0.262, 9.656], [2.773, 7.508, 5.981], [5.548, 6.995, 6.785], [3.584, 1.217, 7.726], [4.226, 10.103, 9.861], [3.217, 6.475, 8.491], [0.058, 4.257, 10.102], [4.269, 2.621, 16.054], [0.357, 2.827, 9.405], [4.391, 9.943, 11.486], [8.17, 2.536, 9.097], [2.497, 7.604, 7.581], [2.341, 1.671, 12.486], [8.548, 8.969, 5.823], [0.393, 4.509, 6.56], [0.888, 1.65, 11.753], [6.854, 7.806, 7.297], [10.115, 5.268, 8.923], [3.858, 1.061, 9.267], [4.35, 8.358, 11.845], [9.142, 8.653, 8.394], [6.147, 5.694, 6.024], [2.276, 0.732, 5.594], [8.913, 0.657, 7.36], [1.406, 4.701, 10.9], [10.33, 0.14, 5.216], [3.984, 4.412, 10.012], [8.212, 4.478, 7.267], [0.844, 1.482, 10.142], [4.796, 1.503, 5.444], [9.22, 4.048, 11.022], [2.027, 4.667, 6.514], [3.027, 6.944, 9.997], [3.133, 3.044, 12.086], [2.411, 1.39, 9.848], [0.05, 9.358, 8.814], [5.31, 3.676, 9.461], [3.25, 0.339, 12.227], [5.828, 0.044, 11.868], [1.889, 7.76, 12.178], [6.69, 4.342, 6.724], [7.545, 0.778, 5.1], [4.416, 7.71, 5.829], [2.776, 3.269, 6.104], [7.28, 0.413, 11.286], [5.593, 3.934, 7.866], [2.401, 5.958, 5.546], [9.656, 5.201, 7.375], [9.346, 6.672, 6.764], [7.629, 1.968, 11.584], [8.824, 0.057, 5.828], [2.982, 4.44, 11.307], [0.43, 8.126, 11.62], [0.556, 8.344, 10.003], [1.202, 10.078, 5.921], [2.55, 5.073, 8.002], [4.798, 6.534, 8.145], [9.914, 7.009, 12.233], [5.02, 2.094, 9.722], [6.364, 1.635, 5.857], [6.59, 4.111, 10.368], [6.475, 1.238, 7.439], [7.918, 3.194, 10.571], [3.366, 1.736, 6.211], [7.773, 1.135, 8.422], [0.888, 9.844, 7.512], [3.25, 7.198, 11.573], [8.456, 7.984, 7.089], [6.737, 3.186, 5.612], [3.508, 5.713, 12.188], [7.418, 0.15, 9.674], [1.851, 8.677, 5.328], [3.836, 0.855, 20.632], [3.882, 2.453, 24.249], [0.135, 9.545, 12.391], [7.341, 2.625, 20.603], [0.055, 8.58, 20.521], [2.131, 1.305, 24.673], [7.528, 0.82, 19.638], [0.646, 4.264, 18.655], [2.129, 10.371, 23.145], [5.634, 10.369, 23.144], [6.65, 6.197, 18.983], [3.881, 3.706, 22.667], [5.293, 2.456, 20.78], [5.634, 8.996, 24.614], [9.132, 8.996, 24.625], [7.392, 8.958, 22.662], [5.643, 8.957, 15.712], [2.129, 6.558, 24.674], [4.328, 3.748, 18.526], [3.882, 0.982, 22.858], [9.129, 5.116, 23.15], [7.381, 6.234, 22.854], [5.632, 1.304, 24.672], [2.062, 8.148, 19.641], [8.721, 5.925, 19.374], [3.881, 7.704, 24.246], [2.018, 6.291, 19.076], [0.373, 8.958, 22.662], [7.384, 3.708, 22.665], [9.151, 10.037, 21.052], [5.677, 5.153, 21.002], [3.631, 0.64, 18.749], [0.38, 0.985, 22.856], [2.128, 5.117, 23.152], [3.88, 6.231, 22.859], [0.63, 3.314, 20.611], [7.162, 3.479, 18.904], [5.633, 3.746, 24.62], [2.145, 10.353, 21.004], [7.384, 0.985, 22.854], [2.327, 6.254, 17.01], [9.197, 4.791, 20.912], [0.38, 3.707, 22.67], [2.127, 8.997, 24.614], [5.631, 6.556, 24.672], [7.384, 2.452, 24.247], [5.631, 5.118, 23.149], [3.963, 3.985, 20.424], [3.882, 8.956, 22.662], [5.554, 10.326, 21.098], [0.109, 6.72, 19.447], [7.206, 9.322, 20.506], [0.92, 1.906, 18.872], [8.269, 9.915, 12.088], [6.189, 1.226, 17.189], [7.383, 7.704, 24.245], [1.694, 0.52, 16.82], [9.127, 3.744, 24.623], [9.396, 0.9, 18.789], [9.584, 6.86, 14.199], [0.378, 7.705, 24.246], [2.064, 5.054, 20.798], [9.128, 6.552, 24.674], [9.132, 10.366, 23.147], [9.131, 1.301, 24.675], [0.379, 6.232, 22.858], [2.163, 9.868, 18.392], [3.825, 8.99, 17.404], [8.868, 5.478, 17.396], [5.792, 3.214, 17.344], [2.131, 3.747, 24.625], [0.38, 2.451, 24.252], [8.14, 5.408, 16.04], [6.886, 4.527, 16.174], [0.569, 2.967, 17.763], [0.947, 6.915, 14.972], [9.37, 9.996, 13.233], [3.237, 7.923, 15.277], [1.282, 8.498, 16.877], [9.055, 8.793, 14.169], [7.893, 6.854, 15.536], [8.598, 10.333, 17.169], [9.653, 2.527, 17.407], [2.06, 1.797, 14.063], [3.722, 10.424, 15.271], [6.54, 9.08, 18.569], [0.141, 9.843, 18.986], [9.438, 2.25, 20.446], [9.484, 0.785, 13.893], [1.552, 3.112, 16.618], [4.121, 9.109, 15.93], [6.808, 10.011, 17.052], [5.58, 6.426, 20.035], [2.724, 1.648, 15.785], [8.609, 7.763, 20.221], [1.899, 7.394, 16.077], [4.131, 6.204, 19.527], [5.798, 7.686, 20.803], [9.132, 4.951, 14.929], [2.534, 2.56, 20.744]]}, "run_times": ["melt and quench of 2 cells with the learned potential PET-MAD, 64 runs (172 atoms): 2,113 to 5,304 s each on 4 vCPUs (AMD EPYC, Intel Xeon).", "r²SCAN relaxation, 128 runs (172 atoms): 117 to 1,075 s each on 16 vCPUs (AMD EPYC, Intel Xeon).", "HSE06 single point, 4 runs (172 atoms): 440 to 732 s each on 16 vCPUs (AMD EPYC, Intel Xeon)."]}